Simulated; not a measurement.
{"formula": "HfNiSn", "space_group": "F-43m", "property": "the elastic constants, and the bulk, shear and Young's moduli, in a hybrid", "method": {"name": "small strains in a hybrid, starting from the crystal as relaxed in B3LYP", "program": "dft", "run_in": "B3LYP", "as_run": ["The DFT code strained the relaxed crystal in B3LYP. Its stresses are corrected for a coarse k-mesh by runs of r²SCAN."], "in_general": "The crystal is strained slightly along each independent direction, in the hybrid that relaxed it and its own magnetic order. Each cell's atoms are relaxed on a coarse k-mesh, and r²SCAN's change of stress on a fine one corrects for that, except in a magnetic or correlated insulator, or where a strain nearly closes r²SCAN's gap. The moduli are Hill's means at 0 K. The DFT code relaxes the crystal and each strained cell's atoms, and gives the stresses. Our own scripts combine them and fit the constants.", "caveats": ["Those differ slightly, which adds to the error of any difference between the runs, and can by itself fail a check."]}, "notes": ["The DFT code strained the relaxed crystal in B3LYP. Its stresses are corrected for a coarse k-mesh by runs of r²SCAN."], "structure": {"cell": {"a": 6.142}, "sites": [["Hf", "4a", 0, 0, 0], ["Ni", "4c", 0.25, 0.25, 0.25], ["Sn", "4b", 0.5, 0.5, 0.5]], "relaxed_in": "B3LYP", "starting_structure": "a calculated one from the Materials Project"}, "values": {"bulk_modulus_in_GPa": 126, "shear_modulus_in_GPa": 78, "Young's_modulus_in_GPa": 194}, "notes_on_the_results": {"notes": ["Elastic constants in GPa (atoms relaxed under strains of about 1%): C₁₁ = 235, C₁₂ = 72.2, C₄₄ = 75.7.", "A polycrystal, by Hill's mean: bulk modulus 126 GPa, shear modulus 77.9 GPa, Young's modulus 194 GPa, Poisson's ratio 0.24.", "Held at the hybrid's lattice and not its own, and with its atoms relaxed, r²SCAN gives a bulk modulus of 120 GPa and a shear modulus of 79.6 GPa."]}, "run_times": {"this_calculation": ["r²SCAN relaxation in a fixed cell for the elastic constants (3 atoms, 17×17×17 k-mesh, 1 step): 21 s on 4 vCPUs (AMD EPYC).", "r²SCAN relaxation in a fixed cell for the elastic constants, 2 runs (3 atoms, 17×17×17 k-mesh, 5 steps): 46 s to 1.9 min each on 16 vCPUs.", "B3LYP relaxation in a fixed cell for the elastic constants, 2 runs (3 atoms, 5×5×5 k-mesh, 2 steps): 8 to 11 s each on 16 vCPUs (Intel Xeon).", "r²SCAN single point for the elastic constants, 2 runs (3 atoms, 5×5×5 k-mesh): 4 s each on 4 vCPUs (AMD EPYC).", "r²SCAN single point for the elastic constants, 2 runs (3 atoms, 17×17×17 k-mesh): 41 to 42 s each on 4 vCPUs (AMD EPYC).", "Together these used 55 vCPU-minutes."]}}